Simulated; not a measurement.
{"formula": "Ca2Pt4AgSi3", "space_group": "P-4m2", "property": "electric field gradients and quadrupole couplings", "method": {"name": "r²SCAN", "program": "dft", "known_error": "These runs use's own PAW data, which differ from the ground state's."}, "notes": ["The gradients are for atoms at rest. Vzz is the tensor's principal value of largest size. A coupling is the size of eQVzz/h, for the isotope's tabulated quadrupole moment Q (Stone, IAEA, INDC(NDS)-0833, 2021). A site's number counts its element's sites in the structure's order.", "Spin–orbit coupling is left out, which can move the gradients at and beside Pt. In our tests it moved some heavy elements' by next to nothing, and Bi's in Bi₂Se₃ by over half."], "caution": "Some of these results are doubtful; see the notes after them.", "structure": {"cell": {"a": 4.189, "c": 10.329}, "sites": [["Ca", "2g", 0, 0.5, 0.2526], ["Pt", "1a", 0, 0, 0], ["Pt", "1b", 0.5, 0.5, 0], ["Pt", "2g", 0, 0.5, 0.6527], ["Ag", "1c", 0.5, 0.5, 0.5], ["Si", "1d", 0, 0, 0.5], ["Si", "2g", 0, 0.5, 0.876]], "relaxed_in": "r²SCAN", "starting_structure": "a calculated one from the Alexandria database"}, "values": {"sites": {"Ca": {"Vzz_1e21_V_per_m2": 1.63, "asymmetry": 0.14, "isotope": "43Ca", "quadrupole_coupling_size_MHz": 1.6, "highest_NQR_line_MHz": 0.343}, "Pt1": {"Vzz_1e21_V_per_m2": 6.82, "asymmetry": 0.0, "Vzz_axis": "along c"}, "Pt2": {"Vzz_1e21_V_per_m2": 5.27, "asymmetry": 0.0, "Vzz_axis": "along c"}, "Pt3": {"Vzz_1e21_V_per_m2": 13.8, "asymmetry": 0.51, "Vzz_axis": "at right angles to c"}, "Ag": {"Vzz_1e21_V_per_m2": 1.37, "asymmetry": 0.0}, "Si1": {"Vzz_1e21_V_per_m2": -1.49, "asymmetry": 0.0}, "Si2": {"Vzz_1e21_V_per_m2": -2.51, "asymmetry": 0.09}}}, "ground_state": {"method": "r²SCAN", "program": "dft", "energy_above_hull_meV_per_atom": 82, "magnetic_order": "none"}, "notes_on_the_results": {"notes": ["By Löwdin's projections in the DFT code, Pt1's d orbitals hold 9.01 electrons, and dxy + dx²−y² − (dxz + dyz)/2 − dz² is −0.09, with z along the axis of Vzz; Pt2's d orbitals hold 9.01 electrons, and dxy + dx²−y² − (dxz + dyz)/2 − dz² is −0.07, with z along the axis of Vzz; Pt3's d orbitals hold 9.09 electrons, and dxy + dx²−y² − (dxz + dyz)/2 − dz² is −0.14, with z along the axis of Vzz. These counts move charge from anions to cations, so they compare only between sites with like neighbours, and to about 0.03 electron. A positive imbalance makes Vzz more positive, but uneven p orbitals, which aren't counted, often outweigh it.", "The gradient at Pt1, Pt2 and Pt3 is what is left of large parts that cancel.", "At Ca, Ag, Si1 and Si2, a coarser mesh of k-points may change the gradient by up to a quarter, or by 0.04 × 10²¹ V/m² where it is small.", "We haven't compared a gradient at Pt1, Pt2 and Pt3 with measurement, so the known error doesn't cover it."]}, "run_times": {"this_property": ["r²SCAN single point with electric field gradients (10 atoms, 2,250 k-points): 98 s on 4 vCPUs (Intel Xeon).", "r²SCAN single point with electric field gradients on a coarser k-mesh as a check (10 atoms, 1,024 k-points): 50 s on 4 vCPUs (Intel Xeon).", "r²SCAN single point (10 atoms, 486 k-points): 32 s on 4 vCPUs (AMD EPYC).", "Together these used 12 vCPU-minutes."]}}